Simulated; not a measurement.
{"formula": "Sc6AgGa5", "space_group": "Cmmm", "property": "electric field gradients and quadrupole couplings", "method": {"name": "r²SCAN", "program": "dft", "known_error": "In our tests on 74 crystals, 83 quadrupole couplings of various elements lay typically 10% from the measured ones, and within 25% four times in five, though small ones can be far off."}, "notes": ["The gradients are for atoms at rest. Vzz is the tensor's principal value of largest size. A coupling is the size of eQVzz/h, for the isotope's tabulated quadrupole moment Q (Stone, IAEA, INDC(NDS)-0833, 2021). A site's number counts its element's sites in the structure's order."], "caution": "Some of these results are doubtful; see the notes after them.", "structure": {"cell": {"a": 4.751, "b": 14.287, "c": 6.687}, "sites": [["Sc", "4k", 0, 0, 0.2552], ["Sc", "8n", 0, 0.3312, 0.2498], ["Ag", "2b", 0.5, 0, 0], ["Ga", "2c", 0.5, 0, 0.5], ["Ga", "4i", 0, 0.16, 0], ["Ga", "4j", 0, 0.1659, 0.5]], "relaxed_in": "r²SCAN", "starting_structure": "a calculated one from the Alexandria database"}, "values": {"sites": {"Sc1": {"Vzz_1e21_V_per_m2": 0.53, "asymmetry": 0.24, "isotope": "45Sc", "quadrupole_coupling_size_MHz": 2.83, "highest_NQR_line_MHz": 0.602}, "Sc2": {"Vzz_1e21_V_per_m2": -0.58, "asymmetry": 0.55, "isotope": "45Sc", "quadrupole_coupling_size_MHz": 3.11, "highest_NQR_line_MHz": 0.645}, "Ag": {"Vzz_1e21_V_per_m2": 0.49, "asymmetry": 0.35}, "Ga1": {"Vzz_1e21_V_per_m2": -3.78, "asymmetry": 0.45, "Vzz_axis": "along c", "isotope": "69Ga", "quadrupole_coupling_size_MHz": 15.6, "highest_NQR_line_MHz": 8.06}, "Ga2": {"Vzz_1e21_V_per_m2": 2.72, "asymmetry": 0.44, "Vzz_axis": "along c", "isotope": "69Ga", "quadrupole_coupling_size_MHz": 11.2, "highest_NQR_line_MHz": 5.79}, "Ga3": {"Vzz_1e21_V_per_m2": 0.48, "asymmetry": 0.71, "Vzz_axis": "along a", "isotope": "69Ga", "quadrupole_coupling_size_MHz": 1.97, "highest_NQR_line_MHz": 1.06}}}, "ground_state": {"method": "r²SCAN", "program": "dft", "energy_above_hull_meV_per_atom": 34, "magnetic_order": "none"}, "notes_on_the_results": {"notes": ["By Löwdin's projections, Ga1's p orbital along the axis of Vzz holds 1.03 electrons, and the two across it 0.82 each on average; Ga2's p orbital along the axis of Vzz holds 0.82 electrons, and the two across it 0.94 each on average; Ga3's p orbital along the axis of Vzz holds 0.84 electrons, and the two across it 0.85 each on average. These counts move charge from anions to cations, so they compare only between sites with like neighbours, and to about 0.03 electron. In our tests such counts followed large changes of a gradient, but not always those of about 10%.", "At Sc1, Sc2 and Ag, a coarser mesh of k-points may change the gradient by up to a quarter, or by 0.04 × 10²¹ V/m² where it is small."]}, "run_times": {"this_property": ["r²SCAN single point with electric field gradients (12 atoms, 900 k-points): 20 s on 16 vCPUs (AMD EPYC).", "r²SCAN single point with electric field gradients (12 atoms, 384 k-points): 35 s on 4 vCPUs (AMD EPYC).", "r²SCAN single point (12 atoms, 384 k-points): 54 s on 4 vCPUs (AMD EPYC).", "Together these used 11 vCPU-minutes."]}}